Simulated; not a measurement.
{"material": "amorphous SiO₂/largely crystalline HfO₂ with an oxide layer of 75% Ti and 25% Pm", "family": "dipole layers between amorphous silica and largely crystalline hafnia", "design": {"dopant": "Ti", "codopant": "Pm", "share": 25}, "added_cations_1e14_per_cm2": {"Pm": 1.81, "Ti": 5.44}, "method": "Learned potentials made this structure. NEP89 quenched the two films, and PET-MAD relaxed them, and then, with every mass set to 25 u, melted the middle of the stack at 5000 K, held it at 3200 K for 4.5 ps, cooled it to 1400 K in 9 ps and then to 100 K, and relaxed it. r²SCAN in our DFT code at 500 eV (PAW, Γ point, dipole correction) then relaxed it for up to 12 steps, towards 0.12 eV/Å. Atoms tagged 0 stayed where the potentials put them, and those tagged 2 moved as one body. The undoped stacks' and crystalline oxides' values were calculated beforehand in our DFT code, with the same PAW files. A threshold shift is the vacuum step of a blank, which is the same stack with a layer of HfO₂, less this stack's. The learned potential is poor for open 4f shells, so it melted La in place of Pm, and only the DFT relaxation tells the two apart. There Pm is trivalent, with its 4f electrons held in the core, so their levels are left out of the gap.", "check_against_measurements": "This method missed its check: for six elements, differences between mean shifts were 0.32 V off, where 0.25 was allowed and predicting no change gives 0.44. That supports a large change's direction, and not its size. The other quantities are unchecked. No measured shift was compared for Pm. Measured with Ti alone, in other stacks: about +0.25 V for 1 nm of its oxide (Maeng et al., Applied Physics Letters 96, 082905, 2010).", "limits": "There is no silicon channel, gate metal or fixed charge, and the layer was put at the interface by hand. The potentials have no explicit long-range electrostatics. PET-MAD's energies favour large dipoles more than r²SCAN's do, so it probably exaggerates differences between layers. The slab's free faces can set its gap. The melt's height is fixed by an assumed volume for each oxide, which the added thickness mostly repeats.", "note": "This is one small glass. Its step scatters from glass to glass by 0.6 to 1.2 V, depending on the layer, so only the mean of many is a prediction. A state's shares are as our DFT code divides it among the atoms, and another division would give other shares.", "caution": "Some of these results are doubtful; see the notes after them.", "zero_of_the_shifts": "The blank only adds HfO₂ to HfO₂, which should shift nothing, yet its vacuum step lies 0.26 ± 0.05 V from that of the stack with no layer, for an unknown cause. So the zero of these shifts is unsure by about that much, and those from the blank were mostly more negative than the measured ones. This layer's mean shift is negative from the blank and positive from the stack with no layer, so the calculation doesn't show which way it moves a threshold.", "threshold_shift_of_all_cells_V": {"mean": -0.133, "standard_error": 0.073, "cells": 127, "mean_from_the_stack_with_no_layer": 0.135}, "r2SCAN": {"vacuum_step_hafnia_less_silica_eV": -1.656, "slab_gap_eV": 3.297, "highest_filled_state_shares": {"O": 0.95, "Si": 0.04, "Hf": 0.01, "Ti": 0.0, "Pm": 0.01}, "lowest_empty_state_shares": {"O": 0.24, "Si": 0.01, "Hf": 0.03, "Ti": 0.72, "Pm": 0.0}, "threshold_shift_V": 0.485, "largest_force_left_eV_per_angstrom": 0.098, "dopants": {"Pm": {"effective_coordination_number": 4.97, "oxygen_bond_angstrom": 2.344, "share_of_its_oxygens_on_Si": 0.25, "share_of_its_oxygens_on_Hf": 0.67}, "Ti": {"effective_coordination_number": 4.24, "oxygen_bond_angstrom": 1.844, "share_of_its_oxygens_on_Si": 0.25, "share_of_its_oxygens_on_Hf": 0.71}}, "Si_O_Si_bridges": 43, "oxygens_on_one_Si": 10, "O_O_bonds": 0}, "structure_from_the_learned_potentials": {"cell_angstrom": [10.5, 10.5, 29.0], "elements": "O O O O O Si Si O O O O O O O Si O O Si O O O Si Si Si Si O O Si O O O Si O Si O O O O O O O Si O O O Si O Si O O Si Si O O Si O Si O O Si Si O O O Si O Si O O Si O Si Hf Hf Hf Hf Hf O O O O Hf O O Hf O Hf Hf Hf O O O O Hf O Hf O O O O O O O O O O O O O O O Hf Hf O Hf O Hf O O O Hf O Hf O O O O Hf O Hf O Hf Hf Hf O O O O O O O O O Hf O O O Ti O O O O O Pm O O Ti Ti O Ti O O Pm Ti O O Ti", "tags": "11101111001111100001111010001011000001101101100001000001001011000110000121212121212221212211122211122221221121121221221211112211111121221221221111111111111111111111111", "positions_angstrom": [[7.447, 9.244, 12.062], [2.263, 7.552, 10.592], [2.043, 4.599, 10.236], [6.349, 4.383, 5.919], [6.866, 9.022, 9.381], [3.198, 7.356, 11.931], [1.805, 4.825, 11.816], [4.739, 7.496, 11.378], [3.03, 7.819, 6.271], [0.044, 4.913, 8.649], [0.044, 0.47, 9.896], [7.133, 3.963, 12.677], [8.085, 0.646, 10.461], [5.182, 4.962, 11.19], [3.793, 0.521, 11.126], [4.617, 9.996, 6.44], [5.6, 1.878, 5.925], [1.66, 4.864, 8.706], [2.139, 3.711, 7.673], [2.94, 5.81, 12.386], [7.107, 6.497, 12.068], [5.748, 3.608, 11.872], [2.458, 8.797, 9.573], [7.954, 4.515, 6.183], [5.868, 6.408, 11.012], [3.749, 8.804, 8.62], [10.024, 2.492, 7.605], [2.183, 3.877, 6.052], [6.05, 2.713, 10.531], [4.959, 3.397, 7.998], [5.242, 10.421, 11.533], [7.224, 5.474, 13.326], [3.728, 3.622, 5.623], [8.817, 10.15, 6.319], [9.662, 0.844, 5.588], [1.021, 2.878, 5.457], [1.15, 9.013, 8.618], [0.384, 5.342, 12.407], [6.413, 6.496, 9.498], [2.187, 6.271, 8.11], [8.622, 5.75, 14.108], [6.188, 9.992, 12.815], [5.723, 0.973, 8.398], [9.284, 8.734, 10.171], [2.69, 10.02, 10.575], [6.803, 7.678, 8.47], [1.872, 5.429, 5.644], [10.202, 9.527, 9.102], [5.679, 7.827, 7.301], [9.278, 0.022, 14.477], [5.149, 3.364, 6.371], [10.038, 2.383, 5.977], [9.385, 9.998, 7.82], [8.171, 4.303, 7.799], [5.798, 0.552, 6.816], [3.843, 1.731, 10.024], [9.48, 3.697, 8.547], [8.848, 3.365, 5.437], [9.145, 2.431, 15.314], [4.233, 8.568, 7.106], [7.88, 9.536, 10.537], [9.298, 2.955, 9.98], [7.244, 10.468, 6.436], [8.555, 5.945, 5.667], [9.135, 7.288, 6.386], [3.219, 0.917, 12.588], [5.163, 2.268, 9.213], [8.223, 7.359, 7.745], [0.26, 7.228, 6.564], [1.817, 6.752, 6.599], [8.934, 8.699, 5.584], [9.489, 1.464, 10.641], [1.006, 1.356, 23.127], [4.452, 4.785, 19.285], [3.6, 3.106, 22.042], [2.893, 9.454, 18.079], [8.848, 6.606, 22.019], [3.647, 3.02, 19.994], [2.484, 4.855, 21.746], [6.667, 0.848, 13.608], [7.729, 4.857, 21.734], [4.963, 1.309, 19.398], [4.971, 3.11, 23.515], [7.413, 10.1, 23.552], [6.265, 1.354, 23.138], [9.095, 1.368, 17.967], [3.601, 6.608, 22.039], [7.441, 1.177, 15.363], [8.846, 10.106, 22.018], [2.157, 3.104, 23.563], [5.962, 5.683, 14.328], [10.399, 3.22, 19.389], [6.186, 6.041, 19.067], [6.266, 4.856, 23.135], [10.215, 3.106, 23.494], [1.01, 4.853, 23.129], [9.183, 10.158, 19.915], [6.292, 10.255, 19.573], [6.476, 3.015, 15.613], [5.01, 1.362, 21.556], [5.011, 8.356, 21.555], [7.414, 6.606, 23.55], [2.156, 6.606, 23.556], [3.816, 9.966, 19.911], [7.73, 8.355, 21.731], [10.258, 1.359, 21.537], [3.378, 5.631, 15.523], [6.502, 1.358, 17.527], [10.258, 8.36, 21.539], [3.584, 1.078, 17.904], [1.947, 3.388, 12.539], [6.267, 8.353, 23.134], [4.874, 4.246, 15.217], [7.414, 3.107, 23.552], [1.009, 8.357, 23.126], [7.392, 8.182, 18.83], [3.599, 10.109, 22.038], [4.97, 10.109, 23.51], [4.656, 8.546, 17.734], [2.155, 10.106, 23.559], [9.956, 3.338, 17.119], [1.272, 7.059, 19.66], [7.81, 10.163, 18.237], [9.234, 6.499, 19.782], [10.216, 6.607, 23.493], [4.97, 6.608, 23.515], [5.063, 4.346, 17.279], [5.461, 8.142, 19.492], [9.556, 8.799, 17.612], [1.768, 5.903, 16.684], [6.024, 3.131, 19.337], [0.722, 5.184, 19.598], [8.847, 3.107, 22.019], [0.048, 1.192, 19.313], [2.482, 1.358, 21.744], [10.258, 4.854, 21.541], [1.427, 1.524, 14.571], [2.485, 8.36, 21.745], [5.008, 4.861, 21.556], [2.483, 4.954, 18.425], [10.214, 10.112, 23.492], [7.729, 1.355, 21.74], [3.972, 6.665, 19.974], [10.342, 8.359, 19.392], [0.508, 6.81, 15.063], [5.66, 9.006, 13.951], [3.551, 2.61, 15.376], [6.597, 3.243, 17.589], [1.172, 9.989, 19.111], [2.649, 10.139, 16.131], [9.878, 1.693, 12.216], [7.431, 9.876, 16.266], [1.034, 1.949, 17.417], [4.021, 8.099, 15.126], [7.81, 6.666, 16.661], [2.156, 7.754, 17.142], [10.426, 5.388, 14.192], [10.166, 1.452, 14.01], [0.562, 4.239, 15.499], [2.92, 2.328, 13.554], [4.688, 3.236, 13.105], [2.937, 8.273, 13.191], [8.916, 8.228, 15.45], [2.49, 1.416, 16.402], [8.163, 4.155, 17.745], [0.017, 5.284, 17.719], [7.835, 6.351, 18.358]]}, "structure_after_r2SCAN": {"cell_angstrom": [10.5, 10.5, 29.0], "elements": "O O O O O Si Si O O O O O O O Si O O Si O O O Si Si Si Si O O Si O O O Si O Si O O O O O O O Si O O O Si O Si O O Si Si O O Si O Si O O Si Si O O O Si O Si O O Si O Si Hf Hf Hf Hf Hf O O O O Hf O O Hf O Hf Hf Hf O O O O Hf O Hf O O O O O O O O O O O O O O O Hf Hf O Hf O Hf O O O Hf O Hf O O O O Hf O Hf O Hf Hf Hf O O O O O O O O O Hf O O O Ti O O O O O Pm O O Ti Ti O Ti O O Pm Ti O O Ti", "tags": "11101111001111100001111010001011000001101101100001000001001011000110000121212121212221212211122211122221221121121221221211112211111121221221221111111111111111111111111", "positions_angstrom": [[7.449, 9.227, 12.051], [2.223, 7.538, 10.572], [2.101, 4.58, 10.202], [6.349, 4.383, 5.919], [6.867, 9.003, 9.39], [3.162, 7.339, 11.905], [1.798, 4.826, 11.76], [4.688, 7.48, 11.318], [3.03, 7.819, 6.271], [0.044, 4.913, 8.649], [0.041, 0.483, 9.868], [7.123, 3.998, 12.598], [8.076, 0.629, 10.433], [5.145, 4.939, 11.103], [3.797, 0.494, 11.065], [4.617, 9.996, 6.44], [5.6, 1.878, 5.925], [1.66, 4.864, 8.706], [2.139, 3.711, 7.673], [2.929, 5.789, 12.368], [7.071, 6.514, 11.937], [5.743, 3.612, 11.802], [2.45, 8.784, 9.564], [7.954, 4.515, 6.183], [5.805, 6.394, 10.926], [3.749, 8.804, 8.62], [10.024, 2.492, 7.605], [2.183, 3.877, 6.052], [6.056, 2.685, 10.501], [4.959, 3.397, 7.998], [5.239, 10.355, 11.413], [7.192, 5.524, 13.209], [3.728, 3.622, 5.623], [8.817, 10.15, 6.319], [9.662, 0.844, 5.588], [1.021, 2.878, 5.457], [1.15, 9.013, 8.618], [0.366, 5.391, 12.258], [6.359, 6.465, 9.421], [2.187, 6.271, 8.11], [8.587, 5.855, 13.964], [6.146, 9.967, 12.734], [5.723, 0.973, 8.398], [9.298, 8.732, 10.179], [2.657, 10.016, 10.558], [6.803, 7.678, 8.47], [1.872, 5.429, 5.644], [10.202, 9.527, 9.102], [5.679, 7.827, 7.301], [9.281, -0.02, 14.324], [5.149, 3.364, 6.371], [10.038, 2.383, 5.977], [9.385, 9.998, 7.82], [8.171, 4.303, 7.799], [5.798, 0.552, 6.816], [3.824, 1.728, 9.99], [9.48, 3.697, 8.547], [8.848, 3.365, 5.437], [9.114, 2.424, 15.147], [4.233, 8.568, 7.106], [7.888, 9.521, 10.532], [9.263, 2.959, 9.966], [7.244, 10.468, 6.436], [8.555, 5.945, 5.667], [9.135, 7.288, 6.386], [3.285, 0.891, 12.55], [5.152, 2.263, 9.196], [8.223, 7.359, 7.745], [0.26, 7.228, 6.564], [1.817, 6.752, 6.599], [8.934, 8.699, 5.584], [9.467, 1.463, 10.591], [1.025, 1.351, 22.87], [4.452, 4.794, 19.052], [3.62, 3.101, 21.785], [2.91, 9.46, 17.862], [8.868, 6.601, 21.762], [3.656, 3.016, 19.737], [2.503, 4.849, 21.489], [6.603, 0.863, 13.466], [7.748, 4.852, 21.477], [4.996, 1.309, 19.147], [4.991, 3.105, 23.258], [7.433, 10.095, 23.295], [6.285, 1.349, 22.881], [9.082, 1.373, 17.747], [3.621, 6.602, 21.782], [7.404, 1.189, 15.197], [8.866, 10.1, 21.761], [2.177, 3.098, 23.306], [5.931, 5.733, 14.202], [10.384, 3.216, 19.151], [6.189, 6.058, 18.843], [6.285, 4.85, 22.878], [10.235, 3.1, 23.237], [1.029, 4.848, 22.872], [9.196, 10.145, 19.665], [6.307, 10.249, 19.347], [6.44, 3.024, 15.423], [5.03, 1.357, 21.3], [5.03, 8.351, 21.298], [7.434, 6.601, 23.293], [2.176, 6.601, 23.298], [3.841, 9.948, 19.667], [7.749, 8.35, 21.474], [10.277, 1.354, 21.28], [3.378, 5.688, 15.348], [6.482, 1.363, 17.312], [10.278, 8.355, 21.282], [3.595, 1.06, 17.693], [1.886, 3.372, 12.454], [6.287, 8.348, 22.877], [4.844, 4.278, 15.044], [7.433, 3.102, 23.295], [1.029, 8.352, 22.869], [7.417, 8.187, 18.606], [3.618, 10.104, 21.781], [4.989, 10.104, 23.253], [4.677, 8.542, 17.484], [2.174, 10.101, 23.302], [9.951, 3.34, 16.915], [1.267, 7.05, 19.401], [7.813, 10.165, 18.009], [9.235, 6.5, 19.539], [10.236, 6.602, 23.236], [4.989, 6.602, 23.258], [5.066, 4.372, 17.084], [5.477, 8.143, 19.243], [9.583, 8.804, 17.35], [1.749, 5.938, 16.473], [6.044, 3.131, 19.123], [0.744, 5.169, 19.364], [8.866, 3.102, 21.762], [0.051, 1.182, 19.07], [2.502, 1.353, 21.487], [10.278, 4.849, 21.284], [1.435, 1.488, 14.444], [2.504, 8.354, 21.488], [5.028, 4.855, 21.299], [2.49, 4.954, 18.183], [10.233, 10.106, 23.235], [7.749, 1.35, 21.483], [3.97, 6.675, 19.719], [10.34, 8.351, 19.139], [0.437, 6.852, 14.928], [5.602, 9.009, 13.873], [3.504, 2.659, 15.252], [6.595, 3.267, 17.374], [1.177, 9.98, 18.86], [2.727, 10.116, 15.9], [9.874, 1.712, 12.149], [7.426, 9.867, 16.057], [1.026, 1.933, 17.216], [3.99, 8.092, 15.036], [7.801, 6.711, 16.433], [2.18, 7.772, 16.912], [10.374, 5.43, 14.027], [10.164, 1.425, 13.912], [0.537, 4.246, 15.266], [2.905, 2.33, 13.441], [4.661, 3.256, 13.014], [2.875, 8.26, 13.149], [8.933, 8.263, 15.265], [2.481, 1.394, 16.211], [8.165, 4.166, 17.51], [0.024, 5.272, 17.496], [7.834, 6.368, 18.119]]}, "notes_on_the_results": {"known_limit": "Where our DFT code holds a lanthanide's 4f shell in the core, it uses pslibrary's PAW files with an added f projector. That projector was set by agreement with VASP, so a repeat in VASP isn't wholly independent. "}, "run_times": ["melt and quench of 2 cells with the learned potential PET-MAD, 64 runs (167 atoms): 2,032 to 8,424 s each on 4 vCPUs (AMD EPYC, Intel Xeon).", "r²SCAN relaxation in our DFT code, 128 runs (167 atoms): 123 to 1,285 s each on 16 vCPUs (AMD EPYC, Intel Xeon).", "HSE06 single point in our DFT code, 4 runs (167 atoms): 502 to 1,219 s each on 16 vCPUs (AMD EPYC, Intel Xeon)."]}